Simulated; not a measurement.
{"formula": "CsOH·3H2O", "space_group": "P2_1/c", "property": "point defect", "of": {"defect": "H vacancy", "site": ["H", "4e", 0.3532, 0.6577, 0.4073]}, "method": {"name": "r²SCAN+rVV10 supercell at one k-point, searched from several starting structures in PBEsol, corrected for its size, and set against HSE06's band edges", "program": "VASP 6.6.1, with our DFT code for the band edges and the permittivity, and pydefect 0.10.1 for the correction"}, "notes": ["The remaining notes are on the crystal's structure and ground state.", "The gap in r²SCAN+rVV10 is typically 20 to 30% too narrow, by our tests."], "values": {"host_band_gap_eV": 6.51, "stable_charges": [3, 2, 1, -1], "transition_levels": [{"charges": "+3/+2", "above_valence_band_eV": 0.86, "below_conduction_band_eV": 5.65}, {"charges": "+2/+1", "above_valence_band_eV": 1.87, "below_conduction_band_eV": 4.64}, {"charges": "+1/-1", "above_valence_band_eV": 2.25, "below_conduction_band_eV": 4.26}], "formation_energy_with_fermi_level_at_valence_band_top_eV": {"+3": -3.36, "+2": -2.5, "+1": -0.63, "0": 2.0, "-1": 3.88}, "formation_energy_with_fermi_level_in_mid_gap_eV": 0.62, "growth_for_these_energies": {"favours_the_defect": "most", "chemical_potentials_from_elements_at_0_K_eV": {"H": -1.09}, "in_equilibrium_with": ["O₂ gas at 1000 K and 1 bar", "solid CsOH·2H₂O from the Materials Project"]}, "opposite_growth": {"chemical_potentials_from_elements_at_0_K_eV": {"H": -0.71}, "in_equilibrium_with": ["H₂ gas at 1000 K and 1 bar"], "adds_to_formation_energy_eV": 0.39}, "unpaired_electrons": {"+3": 2, "+2": 1, "+1": 0, "-1": 0}, "capture_of_a_carrier": {"charge_before": 0, "captures": "electron", "zero_phonon_line_eV": 4.63, "relaxation_energy_eV": 2.72, "mean_phonon_energy_meV": 115, "huang_rhys_factor": null, "classical_barrier_to_nonradiative_capture_eV": 0.33, "emission_peak_if_radiative_eV": 1.91, "emission_width_at_300_K_eV": 1.33}}, "structure": {"cell": {"a": 8.597, "b": 5.923, "c": 12.125, "beta": 127.78}, "sites": [["Cs", "4e", 0.1822, 0.1578, 0.2428], ["O", "4e", 0.002, 0.7067, 0.0973], ["O", "4e", 0.2696, 0.6281, 0.4361], ["O", "4e", 0.3042, 0.5345, 0.111], ["O", "4e", 0.4957, 0.1831, 0.1369], ["H", "4e", 0.1129, 0.1207, 0.4807], ["H", "4e", 0.1152, 0.6448, 0.1048], ["H", "4e", 0.3013, 0.6491, 0.0518], ["H", "4e", 0.3419, 0.5129, 0.5102], ["H", "4e", 0.3532, 0.6577, 0.4073], ["H", "4e", 0.4294, 0.6295, 0.263], ["H", "4e", 0.4235, 0.1724, 0.6268]], "relaxed_in": "r²SCAN+rVV10", "starting_structure": "a measured one from the Crystallography Open Database"}, "ground_state": {"method": "r²SCAN+rVV10", "program": "our DFT code", "energy_above_hull_meV_per_atom": 0, "magnetic_order": "none"}, "notes_on_the_results": {"notes": ["Charges from +3 to −1 were calculated, in a supercell of 96 atoms whose images lie 10.4 Å apart. There, at one mean-value k-point, away from Γ, VASP relaxed twelve defect structures with PBEsol, and then, with r²SCAN+rVV10, the best at each charge that the defect held. A relaxation stops, often at its first step in the second functional, once it is predicted to gain under 4 meV more in the first or 8 meV in the second, and that gain is counted. One that runs out of steps may have up to 50 meV left. The size correction (after Kumagai and Oba) uses a static permittivity of 6.7 to 7.7 by axis. Of three sites it is on the one that is lowest at a charge of −1, by 0.22 and 0.58 eV in PBEsol. Its other charges were started only there, and on another site its levels may differ. Of the seven sites that H has, only three were calculated.", "Aligned by the mean electrostatic potential, HSE06's valence-band top lies 0.78 eV below r²SCAN+rVV10's, and its conduction-band bottom 0.38 eV above r²SCAN+rVV10's, whose gap is 5.35 eV with the supercell's settings. Unless it is said below, a deep level stays put while those edges move, so its depth changes by that edge's shift.", "The level (+1/−1) takes more than one electron at once (negative U), and there the charge 0 lies 0.37 eV higher.", "At a charge of −1, its nearest O (at first 0.99 Å away) moves about 0.4 Å outwards. At a charge of +1, its nearest O (at first 0.99 Å away) moves about 0.8 Å inwards, and two O have formed a bond of 1.47 Å. At a charge of +2, with one unpaired electron and 96% of the atoms' spin on two O, its nearest O (at first 0.99 Å away) moves about 0.7 Å inwards, and two O have formed a bond of 1.35 Å. At a charge of +3, with two unpaired electrons and 96% of the atoms' spin on two O, one O atom nearby moves 1.1 Å towards the site, and then has 1 O at 1.23 Å, while one other O atom moves 0.6 Å towards the site.", "At a charge of 0 the defect can capture an electron from the conduction-band bottom, which frees 4.63 eV. The atoms then move, by 7.9 amu^½ Å in mass-weighted distance, and give 2.72 eV to phonons, so the emission peaks at 1.91 eV. Of that relaxation, 0.68 eV is the correction for the cell's size, mostly for the ions' polarisation beyond it. The motion and its forces are only those within the cell. By the forces that set off that motion, the phonons' mean energy is 115 meV, and so the Huang–Rhys factor is 24. That makes the band 1.32 eV wide at half its height in the cold, and 1.33 eV at 300 K. The two states' parabolas cross 0.33 eV up, which is the classical barrier to capture without light. Any error in HSE06's gap passes into these energies. This capture is at the level (0/−1), 1.88 eV above the valence-band top and 4.63 eV below the conduction-band bottom. That isn't among the levels above, since the state at a charge of 0 misses being stable by 0.37 eV where it comes nearest. In that state, with one unpaired electron and 70% of the atoms' spin on one O, its nearest O (at first 0.99 Å away) moves about 0.35 Å inwards. Stiff modes rule the phonons' mean energy, and far softer ones the atoms' motion, so that Huang–Rhys factor can't be trusted. In our tests in GaN, this method's emission peaks were 0.15 to 0.9 eV too low.", "H₂ and O₂ are taken as no richer than at 1000 K and 1 bar, and all else is at 0 K. With the Fermi level less than 1.25 eV above the valence-band top, or less than 2.63 eV below the conduction-band bottom, its energy is below zero, so it would form until it had pushed the Fermi level back.", "The size correction reaches 2.0 eV, so the energy at a charge of +3 is less sure. By this method, the last hole at a charge of +3 and +2 is bound hardly more deeply, if at all, than one that traps itself in the perfect crystal, which gains 1.72 eV with its self-interaction avoided. So it may belong or pass to the host, and those charges may not be stable. Each charge's spin was chosen at a k-point that splits degenerate levels, and in PBEsol unless another came close there, so a higher one may be the true one. Only the nearest neighbours are listed, so longer bonds may be left out. HSE06 often makes so wide a gap too narrow, by a few tenths of an eV or, in the widest, by over 2 eV, so levels may lie further from one edge or both than is given, and one just inside the true gap may be missed. The edges' error also passes into the formation energies of charged states, and of those with a shallow or localised carrier.", "The remaining notes are on the crystal's structure and ground state.", "Its volume ends 6% smaller than in the measured structure from which it began. The calculation leaves out thermal and zero-point expansion."], "on_the_method": {"known_error": "This sort of defect wasn't checked systematically, but donors' levels deeper than 0.1 eV were 0.4 eV from measured ones on average, and anion vacancies' 0.6 eV; formation energies were 0.5 eV off for Schottky and Frenkel pairs, nearly all in halides, and a like calculation of neutral oxygen vacancies was 0.8 eV off."}}, "run_times": {"this_property": ["Our DFT code, r²SCAN single point, 2 runs (48 atoms): 7 s (24 k-points) and 13 s (80 k-points) on 16 vCPUs (AMD EPYC).", "Our DFT code, r²SCAN single point with band energies, 2 runs (48 atoms, 24 k-points): 8 s (bands at 21 k-points) and 16 s (bands at 72 k-points) on 16 vCPUs (AMD EPYC).", "Our DFT code, HSE06 single point with band energies (48 atoms, 12 k-points, bands at 2 k-points): 1.9 min on 16 vCPUs (AMD EPYC).", "Our DFT code, r²SCAN single point with band energies (48 atoms, 48 k-points, bands at 4 k-points): 9 s on 16 vCPUs (AMD EPYC).", "Our DFT code, r²SCAN DFPT Γ-point phonons, permittivity and Born charges with their ground state (48 atoms, 24 k-points, further k-points of its own for the field's response): 74 s on 16 vCPUs (AMD EPYC).", "pydefect, finite-size charge corrections, 15 runs: 2 to 3 s each on 4 vCPUs, summing to 34 s.", "Its runs, timed or not, include those on the perfect crystal, and any on an element, but not those behind its hull of competing phases."]}}